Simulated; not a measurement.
{"formula": "YZnAl2", "space_group": "Cmcm", "property": "electric field gradients and quadrupole couplings", "method": {"name": "r²SCAN", "program": "dft", "known_error": "In our tests on 74 crystals, 83 quadrupole couplings of various elements lay typically 10% from the measured ones, and within 25% four times in five, though small ones can be far off."}, "notes": ["The gradients are for atoms at rest. Vzz is the tensor's principal value of largest size. A coupling is the size of eQVzz/h, for the isotope's tabulated quadrupole moment Q (Stone, IAEA, INDC(NDS)-0833, 2021). A site's number counts its element's sites in the structure's order."], "caution": "Some of these results are doubtful; see the notes after them.", "structure": {"cell": {"a": 4.268, "b": 16.124, "c": 8.984}, "sites": [["Y", "4a", 0, 0, 0], ["Y", "4c", 0, 0.1928, 0.25], ["Zn", "8f", 0, 0.3556, 0.5259], ["Al", "4c", 0, 0.3926, 0.25], ["Al", "4c", 0, 0.5511, 0.25], ["Al", "8f", 0, 0.1937, 0.6]], "relaxed_in": "r²SCAN", "starting_structure": "a calculated one from the Alexandria database"}, "values": {"sites": {"Y1": {"Vzz_1e21_V_per_m2": -4.42, "asymmetry": 0.79}, "Y2": {"Vzz_1e21_V_per_m2": -1.05, "asymmetry": 0.56}, "Zn": {"Vzz_1e21_V_per_m2": -1.86, "asymmetry": 0.81, "isotope": "67Zn", "quadrupole_coupling_size_MHz": 5.49, "highest_NQR_line_MHz": 1.5}, "Al1": {"Vzz_1e21_V_per_m2": 1.94, "asymmetry": 0.27, "Vzz_axis": "along a", "isotope": "27Al", "quadrupole_coupling_size_MHz": 6.87, "highest_NQR_line_MHz": 2.03}, "Al2": {"Vzz_1e21_V_per_m2": -0.37, "asymmetry": 0.07, "Vzz_axis": "along a", "isotope": "27Al", "quadrupole_coupling_size_MHz": 1.31, "highest_NQR_line_MHz": 0.391}, "Al3": {"Vzz_1e21_V_per_m2": -1.95, "asymmetry": 0.71, "Vzz_axis": "at 57° to its shortest bond (to Zn)", "isotope": "27Al", "quadrupole_coupling_size_MHz": 6.92, "highest_NQR_line_MHz": 1.92}}}, "ground_state": {"method": "r²SCAN", "program": "dft", "energy_above_hull_meV_per_atom": 43, "magnetic_order": "none"}, "notes_on_the_results": {"notes": ["At Al2, a coarser mesh of k-points changes the gradient by 9%.", "By Löwdin's projections, Al1's p orbital along the axis of Vzz holds 0.70 electrons, and the two across it 0.91 each on average; Al2's p orbital along the axis of Vzz holds 0.94 electrons, and the two across it 0.90 each on average; Al3's p orbital along the axis of Vzz holds 0.98 electrons, and the two across it 0.82 each on average. These counts move charge from anions to cations, so they compare only between sites with like neighbours, and to about 0.03 electron. In our tests such counts followed large changes of a gradient, but not always those of about 10%.", "At Y1, Y2 and Zn, a coarser mesh of k-points may change the gradient by up to a quarter, or by 0.04 × 10²¹ V/m² where it is small.", "Where the asymmetry is near 1, Vzz's sign and axis say little."]}, "run_times": {"this_property": ["r²SCAN single point with electric field gradients, 2 runs (16 atoms): 11 s (270 k-points) and 15 s (600 k-points) on 16 vCPUs (AMD EPYC).", "r²SCAN single point (16 atoms, 270 k-points): 15 s on 16 vCPUs (AMD EPYC).", "Together these used 11 vCPU-minutes."]}}